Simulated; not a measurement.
{"material": "amorphous Si₈₆C₁₄ at 2.312 g/cm³", "family": "covalent amorphous films", "design": {"base": "Si", "second": "C", "second_percent": 14, "third": null, "third_percent": 0, "fourth": null, "fourth_percent": 0, "packing": 97}, "nominal_atomic_percent": {"C": 14.0, "Si": 86.0}, "method": "One cell of this glass, which learned potentials quenched from the melt and DFT then relaxed. One cell's values scatter about the glass's. Springs hindered gas molecules from forming while it was hot, and where there is Si they also hinder any O from bonding to C or H. The density is an input. So fast a quench leaves far more dangling bonds than a real film has, and the composition may really crystallise or unmix. VASP then calculated the cells in r²SCAN+rVV10 at one k-point, without spin. A cell counts as relaxed if no force is over 0.15 eV/Å. A learned potential proposes how the ions follow a strain or a field, and directions in which it slides are pinned. That can leave one cell's modulus a fifth too high. The moduli are Voigt's averages, an upper bound. Neighbours are counted within 0.4 Å of the sum of their covalent radii but not across four-membered rings, and their means are over the atoms other than hydrogen. The mean bond length averages each kind of bond's median, and leaves out bonds to hydrogen. The formation energy is from the elements' crystals and molecules, whose runs had their own cutoff and k-meshes, with no correction. The electrons' responses are plain r²SCAN's. The spectrum is of independent electrons on a finer mesh, with the empty bands raised by HSE06's shift. The index is at 633 nm, from ε∞ in a finite field, with that spectrum's dispersion. A defect's absorption can pull a cell's index below √ε∞.", "check_against_measurements": {"summary": "Against measurements on deposited films, at their measured densities, this method's mean error, and its root-mean-square error in a change, were: Young's modulus 15% high and 31% (9 cases, and 4 with no value); index 31% high and 76% (10 cases, and 7 with no value); dielectric constant κ 4% low and 23% (13 cases, and 1 with no value). Over amorphous materials of all sorts, they were 1% high and 2% for 50 bond lengths, and 1% high and 13% for 53 coordination numbers. The index did no better than predicting no change. No formation energy or thermal conductivity was compared.", "properties": {"Young's modulus": {"bar": "missed, with an error in a change of 31%, against a bar of 22% and 143% for predicting no change", "least_change_taken_as_resolved": "37%"}, "dielectric constant κ": {"bar": "missed, with an error in a change of 23%, against a bar of 15% and 40% for predicting no change", "least_change_taken_as_resolved": "27%"}, "mean bond length": {"bar": "missed, with an error in a change of 2.7% among films, against a bar of 2% and 22% for predicting no change", "least_change_taken_as_resolved": "4%"}, "mean coordination number": {"bar": "missed, with an error in a change of 13% (15% among films), against a bar of 10% and 69% for predicting no change", "least_change_taken_as_resolved": "17%"}}, "failed": {"refractive index": "an error in a change of 76%, against a bar of 3.5% and 18% for predicting no change"}}, "atoms_in_the_cell": {"C": 14, "Si": 86}, "density_g_per_cm3": 2.312, "youngs_modulus_gpa": 131.58, "mean_coordination": 3.96, "mean_bond_length_angstrom": 2.261, "formation_energy_ev_per_atom": 0.258, "pressure_gpa": -4.07, "bulk_modulus_gpa": 73.076, "shear_modulus_gpa": 54.83, "hse06_gap_between_levels_at_gamma_ev": 0.397, "failures": ["It gave no response to a field. Its gap in r²SCAN is under 0.25 eV, which is too narrow for a finite field."], "structure_from_the_learned_potential": {"cubic_cell_side_angstrom": 12.288, "positions_angstrom": {"C": [[9.851, 6.496, 4.54], [11.0, 10.346, 7.674], [0.671, 0.489, 7.714], [9.263, 7.935, 7.199], [7.023, 8.039, 4.865], [12.046, 7.965, 6.054], [11.911, 7.694, 9.051], [9.714, 9.754, 4.796], [3.549, 11.704, 6.195], [0.509, 10.989, 5.09], [10.637, 5.222, 7.287], [8.412, 3.894, 6.128], [10.994, 3.696, 4.426], [1.616, 9.797, 7.579]], "Si": [[2.367, 9.829, 9.311], [8.344, 9.167, 1.335], [3.742, 0.39, 4.556], [11.245, 11.742, 2.02], [1.707, 3.568, 5.787], [7.101, 1.676, 2.04], [0.32, 4.729, 4.213], [9.969, 4.836, 5.522], [7.499, 5.686, 11.65], [7.491, 11.183, 7.428], [8.565, 10.867, 11.905], [0.298, 8.623, 0.235], [0.469, 3.951, 1.918], [9.295, 9.635, 8.073], [11.749, 0.137, 10.699], [10.991, 7.104, 7.457], [3.148, 11.126, 2.645], [8.225, 11.002, 5.127], [7.508, 7.574, 10.221], [8.92, 6.897, 0.892], [11.381, 3.807, 8.398], [2.956, 8.418, 4.771], [5.86, 3.748, 1.845], [3.022, 11.8, 10.322], [4.377, 10.001, 5.853], [0.697, 4.435, 10.057], [10.519, 3.711, 2.574], [6.302, 11.303, 11.241], [11.212, 12.104, 8.33], [5.124, 0.187, 7.218], [6.215, 7.394, 6.519], [9.19, 9.216, 10.371], [6.196, 7.064, 3.443], [5.722, 1.58, 5.316], [6.691, 3.923, 5.318], [2.496, 11.81, 0.398], [5.033, 5.368, 6.16], [11.377, 9.85, 5.842], [4.012, 6.365, 0.598], [8.902, 2.046, 5.985], [9.312, 2.948, 9.297], [1.889, 7.001, 11.887], [10.542, 5.868, 11.801], [0.207, 2.218, 7.016], [5.768, 8.248, 1.27], [2.588, 3.161, 9.411], [0.322, 11.012, 0.176], [1.416, 0.994, 9.425], [5.302, 10.288, 2.345], [5.409, 4.62, 11.957], [5.095, 0.5, 9.712], [7.714, 0.902, 4.31], [12.061, 8.517, 2.608], [1.632, 11.418, 6.646], [10.094, 9.817, 2.903], [2.518, 2.869, 2.175], [8.919, 8.021, 5.283], [0.034, 0.307, 4.057], [9.098, 3.987, 11.412], [2.8, 6.734, 8.074], [10.09, 0.454, 0.172], [9.114, 2.459, 0.992], [5.559, 9.306, 7.707], [0.096, 9.476, 8.672], [9.005, 0.881, 8.05], [1.137, 6.682, 9.627], [3.672, 1.518, 0.593], [5.658, 0.042, 1.035], [2.006, 1.814, 4.185], [1.419, 9.891, 3.716], [11.723, 6.966, 4.436], [4.16, 8.346, 9.36], [8.798, 4.696, 7.807], [7.907, 6.878, 7.998], [5.725, 8.861, 11.139], [3.212, 4.498, 7.405], [0.421, 5.206, 12.281], [11.078, 1.988, 5.205], [11.045, 7.885, 10.743], [4.399, 2.636, 10.869], [7.174, 4.965, 3.252], [6.333, 9.823, 4.485], [3.773, 4.842, 2.431], [4.071, 6.354, 4.23], [1.608, 8.186, 6.597], [9.317, 5.74, 2.866]]}}, "structure_relaxed_by_dft": {"cubic_cell_side_angstrom": 12.288, "positions_angstrom": {"C": [[9.853, 6.489, 4.534], [11.017, 10.342, 7.683], [0.68, 0.498, 7.727], [9.293, 7.92, 7.2], [7.021, 8.038, 4.858], [12.072, 7.955, 6.057], [11.935, 7.687, 9.063], [9.725, 9.76, 4.804], [3.539, 11.719, 6.162], [0.516, 10.983, 5.089], [10.646, 5.206, 7.287], [8.389, 3.891, 6.139], [10.982, 3.68, 4.41], [1.636, 9.795, 7.575]], "Si": [[2.358, 9.842, 9.327], [8.327, 9.21, 1.399], [3.722, 0.402, 4.502], [11.236, 11.753, 2.033], [1.708, 3.57, 5.794], [7.083, 1.688, 2.021], [0.317, 4.725, 4.228], [9.967, 4.83, 5.52], [7.505, 5.705, 11.648], [7.545, 11.131, 7.436], [8.564, 10.881, 11.907], [0.274, 8.621, 0.264], [0.461, 4.005, 1.926], [9.332, 9.596, 8.088], [11.737, 0.146, 10.722], [11.015, 7.089, 7.453], [3.167, 11.102, 2.633], [8.231, 10.995, 5.124], [7.518, 7.581, 10.216], [8.919, 6.944, 0.896], [11.388, 3.781, 8.395], [2.971, 8.405, 4.762], [5.844, 3.759, 1.821], [3.019, 11.797, 10.343], [4.383, 10.012, 5.834], [0.701, 4.428, 10.05], [10.508, 3.722, 2.544], [6.29, 11.279, 11.241], [11.222, 12.083, 8.354], [5.028, 0.249, 7.205], [6.236, 7.399, 6.526], [9.205, 9.22, 10.388], [6.194, 7.048, 3.425], [5.702, 1.582, 5.285], [6.68, 3.946, 5.304], [2.483, 11.818, 0.407], [5.009, 5.389, 6.152], [11.393, 9.84, 5.848], [3.974, 6.322, 0.597], [8.887, 2.044, 5.972], [9.315, 2.953, 9.313], [1.887, 7.047, 11.899], [10.563, 5.876, 11.842], [0.214, 2.225, 7.018], [5.655, 8.147, 1.247], [2.58, 3.16, 9.405], [0.296, 11.013, 0.197], [1.425, 1.004, 9.446], [5.31, 10.226, 2.32], [5.422, 4.631, 11.925], [5.079, 0.5, 9.727], [7.716, 0.894, 4.285], [12.077, 8.509, 2.629], [1.633, 11.411, 6.642], [10.13, 9.815, 2.906], [2.47, 2.87, 2.167], [8.933, 8.015, 5.28], [0.02, 0.304, 4.058], [9.112, 4.019, 11.419], [2.836, 6.748, 8.09], [10.075, 0.47, 0.194], [9.108, 2.487, 0.994], [5.558, 9.34, 7.685], [0.125, 9.461, 8.654], [9.011, 0.879, 8.04], [1.173, 6.69, 9.645], [3.654, 1.523, 0.588], [5.634, 0.022, 1.038], [1.984, 1.821, 4.179], [1.44, 9.889, 3.717], [11.734, 6.962, 4.445], [4.175, 8.386, 9.352], [8.796, 4.689, 7.82], [7.92, 6.871, 8.004], [5.732, 8.834, 11.141], [3.219, 4.496, 7.409], [0.456, 5.241, 12.282], [11.083, 1.981, 5.221], [11.041, 7.863, 10.744], [4.39, 2.645, 10.865], [7.169, 4.955, 3.231], [6.334, 9.831, 4.47], [3.748, 4.814, 2.445], [4.065, 6.345, 4.209], [1.638, 8.185, 6.592], [9.314, 5.743, 2.851]]}}, "run_times": ["melt and quenches on learned NEPs in LAMMPS, and an anneal on PET-MAD-S 1.6, 6 runs (100 atoms): 3,881 to 4,265 s each on 4 vCPUs (AMD EPYC).", "r²SCAN+rVV10 relaxation in VASP, 6 runs (100 atoms): 253 to 948 s each on 16 vCPUs (AMD EPYC, Intel Xeon).", "a step, with no result, 4 runs: 47 to 83 s each on 16 vCPUs (AMD EPYC, Intel Xeon).", "r²SCAN+rVV10 elastic constants in VASP, 6 runs (100 atoms): 737 to 1,546 s each on 16 vCPUs (AMD EPYC, Intel Xeon).", "HSE06 levels in VASP, 4 runs (100 atoms): 106 to 173 s each on 16 vCPUs (AMD EPYC, Intel Xeon).", "r²SCAN optical spectrum in VASP, 4 runs (100 atoms): 480 to 659 s each on 16 vCPUs (AMD EPYC)."]}